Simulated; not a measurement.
{"formula": "RbCoCrTe3", "space_group": "P2_1/m", "property": "magnetic ground state among collinear orders", "method": {"name": "r²SCAN+rVV10", "program": "dft", "known_error": "On metals of V to Ni other than oxides and halides in our tests, it told rightly whether a magnet has a net moment or is an antiferromagnet in 82 of 96, made strong magnets' net moments 14% too large on average, and gave moments to 13 of 22 that have no magnetic order. Its competing phases and elements may have used any of our builds. Put on one zero, their energies agreed within 0.13 meV per atom in nine of ten, but about one magnetic run in fifty ended in another state."}, "notes": ["The moments are spins alone, and a site's is that within a sphere whose radius is about 0.4 of its atom's shortest bond.", "A label such as Te1 counts that element's sites, in the structure's order.", "The values with spin–orbit coupling rest on a further run, with no atom moved and the spins started along c. All the others leave it out.", "The polarisation is averaged over about 0.1 eV.", "Moments that are too large can reverse the polarisation's sign, as they do in iron.", "In our tests, without rVV10, r²SCAN made most magnetic metals' net moments too large, a few by over half. A weak moment can be several times too large, and even a large one may not be real.", "r²SCAN puts the magnetic metals Cr, Fe and Co too low in energy beside many of their compounds, so this crystal's energy above the hull may be too high."], "caution": "Some of these results are doubtful; see the notes after them.", "structure": {"cell": {"a": 9.527, "b": 3.979, "c": 10.66, "beta": 119.49}, "sites": [["Rb", "2e", 0.0249, 0.25, 0.2446], ["Co", "2e", 0.5073, 0.25, 0.5784], ["Cr", "2e", 0.481, 0.25, 0.1553], ["Te", "2e", 0.3311, 0.25, 0.8607], ["Te", "2e", 0.6823, 0.25, 0.4503], ["Te", "2e", 0.7217, 0.25, 0.8494]], "relaxed_in": "r²SCAN+rVV10", "starting_structure": "a calculated one from the Open Quantum Materials Database"}, "values": {"magnetic_order": "ferrimagnetic", "kind_of_order_is_decided_in_this_method": false, "net_moment_μB_per_formula_unit": 0.45, "magnetisation_T": 0.03, "site_moments_μB": {"Co": -2.15, "Cr": 3.09, "Te1": -0.17, "Te2": -0.09, "Te3": -0.11}, "spin_polarisation_at_fermi_level_percent": 36, "with_spin_orbit": {"sizes_of_spin_moments_μB": {"Co": 2.14, "Cr": 3.1, "Te": 0.12}, "net_spin_moment_μB_per_formula_unit": 0.48}, "without_it_on_the_same_k_points": {"sizes_of_spin_moments_μB": {"Co": 2.15, "Cr": 3.09, "Te": 0.12}, "net_spin_moment_μB_per_formula_unit": 0.47}, "list_of_orders": [{"order": "spins opposed in none of the Co–Co pairs at 2.54 Å, all of the Co–Cr pairs at 3.47 Å, none of the Cr–Cr pairs at 3.95 Å and none of the Co–Cr pairs at 8.21 Å", "energy_meV_per_magnetic_atom": -65}, {"order": "the ground state's order (spins opposed in none of the Co–Co pairs at 2.54 Å, all of the Co–Cr pairs at 3.47 Å, none of the Cr–Cr pairs at 3.95 Å and all of the Co–Cr pairs at 8.21 Å)", "energy_meV_per_magnetic_atom": -64}, {"order": "spins opposed in none of the Co–Co pairs at 2.54 Å, all of the Co–Cr pairs at 3.47 Å, all of the Cr–Cr pairs at 3.95 Å and all of the Co–Cr pairs at 8.21 Å", "energy_meV_per_magnetic_atom": -42}, {"order": "spins opposed in all of the Co–Co pairs at 2.54 Å, all of the Co–Cr pairs at 3.47 Å, none of the Cr–Cr pairs at 3.95 Å and none of the Co–Cr pairs at 8.21 Å", "energy_meV_per_magnetic_atom": -10.6}, {"order": "parallel spins", "energy_meV_per_magnetic_atom": 0}]}, "ground_state": {"method": "r²SCAN+rVV10", "program": "dft", "energy_above_hull_meV_per_atom": 40}, "notes_on_the_results": {"notes": ["By their coarse meshes of k-points, the list's energies can be several meV off.", "The magnetic order is undecided, since the lowest states are too close to rank with confidence. One of them has opposed spins and no net moment, and the values are for another. Spins are parallel out to 2.56 Å, and opposed in all of the Co–Cr pairs at 3.42 Å and in none of the Co–Co pairs at 3.98 Å.", "This is the lowest state found from 26 collinear starts. The list's distances and energies, per Co or Cr atom, are from rougher runs with fewer k-points, on the structure to which parallel spins first relaxed. With the two compared states relaxed and with the full k-points, this state lies 63 meV per Co or Cr atom below parallel spins. The order that is lowest in the list ends 0.1 meV per Co or Cr atom above this one. The list leaves out further states, from −42 up."]}}